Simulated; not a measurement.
{"formula": "KAu3In4", "space_group": "P4/mmm", "property": "plasma frequency and Fermi velocity", "method": {"name": "r²SCAN", "program": "The DFT code and BoltzTraP2 26.3.1", "known_error": "In our tests on 28 metals, its plasma frequencies missed the measured ones by 13% in the median and were mostly too high, most of all in the magnets Fe and FeSn, at 1.7 and 2.6 times the measured."}, "notes": ["BoltzTraP2 interpolated the bands from 1680 irreducible k-points. The sums over the Fermi surface are at 300 K, without spin–orbit coupling. The plasma frequency is Drude's, unscreened. All electrons are taken to have one mean free path λ, which isn't calculated. Correlations that make electrons heavier are left out."], "values": {"plasma_frequency_eV": 5.52, "rms_fermi_velocity_1e5_m_per_s": 8.55, "resistivity_times_mean_free_path_1e-16_ohm_m2": 14.7, "lowest_plasma_frequency_eV": 4.24, "highest_plasma_frequency_eV": 6.06, "resistivity_times_mean_free_path_along_best_axis_1e-16_ohm_m2": 12.4, "resistivity_times_mean_free_path_along_worst_axis_1e-16_ohm_m2": 23.6}, "structure": {"cell": {"a": 4.707, "c": 9.064}, "sites": [["K", "1a", 0, 0, 0], ["Au", "1b", 0, 0, 0.5], ["Au", "2h", 0.5, 0.5, 0.1527], ["In", "4i", 0, 0.5, 0.3205]], "relaxed_in": "r²SCAN", "starting_structure": "a calculated one from the Alexandria database"}, "ground_state": {"method": "r²SCAN", "program": "dft", "energy_above_hull_meV_per_atom": 22, "magnetic_order": "none"}, "notes_on_the_results": {"notes": ["The plasma frequency is 6.06 eV in the ab plane and 4.24 along c, with a root mean square of 5.52. On their own k-mesh, these sums have 0.40 states per eV and atom at the Fermi level.", "The resistivity times λ is 12.4 × 10⁻¹⁶ Ω m² in the ab plane and 23.6 along c, with a harmonic mean of 14.7."]}, "run_times": {"this_property": ["r²SCAN single point with band energies, 2 runs (8 atoms, 216 k-points): 23 s (bands at 50 k-points) and 37 s (bands at 108 k-points) on 4 vCPUs (Intel Xeon).", "r²SCAN single point with band energies, 8 runs (8 atoms, 216 k-points): from 16 s (bands at 320 k-points) to 31 s (bands at 840 k-points) on 16 vCPUs (Intel Xeon), summing to 2.9 min.", "BoltzTraP2, band interpolation and Boltzmann transport, 5 runs (8 atoms, 6 bands): from 7 s (50 irreducible k-points) to 33 s (1,680 irreducible k-points) on 4 vCPUs (AMD EPYC), summing to 72 s.", "Together these used 55 vCPU-minutes."]}}